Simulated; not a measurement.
{"formula": "Cs3Cu2I5", "space_group": "Pnma", "property": "relaxed structure and formation energy", "method": {"name": "r²SCAN+rVV10", "program": "our DFT code", "known_error": "On compounds with a large volume per atom in our tests, it missed measured formation enthalpies by 0.06 eV per atom and volumes by 1.7% on average. Its competing phases and elements may have used any of our builds. Put on one zero, their energies agreed within 0.13 meV per atom in nine of ten, but about one magnetic run in fifty ended in another state."}, "notes": ["A learned potential took the relaxation's first steps, and DFT finished it. No distortion of lower symmetry was looked for, except any that an order of spins or orbitals brings, so the crystal may be unstable against one.", "The values with spin–orbit coupling rest on a further run, with no atom moved. All the others leave it out. In our tests on six compounds, our DFT code and VASP differed by 0.01 eV per atom on average in the coupling's effect on the formation energy.", "The hull is built from a list of measured and predicted phases of these elements, in the same method. Most of those were relaxed by a learned potential and then loosely by DFT, which in a few left the potential's cell as it was.", "In our tests the cohesive energies of 22 transition metals missed by 0.4 eV per atom on average, and a compound carries its elements' errors in proportion.", "A label such as Cs1 counts that element's sites, in the structure's order.", "The formation energy is relative to bcc Cs, fcc Cu and solid I₂.", "Our list of phases has no other structure of this formula, so none was compared.", "r²SCAN binds monovalent Cu in halides too weakly against divalent Cu and the metal, by 0.3 to 0.5 eV for each Cu atom in our tests against measurement. So it makes the real CuCl, CuBr and CuI unstable, and halides with less Cu too stable.", "r²SCAN+rVV10 puts Cu's and Ag's filled d levels too high, so such a compound's gap is typically 1 to 2 eV too narrow, and can close."], "values": {"formation_energy_eV_per_atom": -1.163, "energy_above_hull_meV_per_atom": 0, "cohesive_energy_eV_per_atom": 2.95, "band_gap_eV": 2.95, "gap_is_direct": true, "least_direct_gap_eV": 2.95, "density_g_per_cm3": 4.67, "volume_Å3_per_atom": 41.3, "magnetic_order": "none", "formation_energy_with_spin_orbit_eV_per_atom": -1.15, "band_gap_with_spin_orbit_eV": 2.86, "least_direct_gap_with_spin_orbit_eV": 2.86, "dimensions_of_bonding": 3, "is_polar": false, "nearest_neighbours_Å": {"Cu–Cu": 2.45, "Cu–I": 2.5, "Cs–I": 3.7}, "neighbours": {"Cs1": "8 I at 3.70 to 3.91 Å and 1 Cu at 3.80 Å [CsI₈ triangular dodecahedron]", "Cs2": "9 I at 3.85 to 4.25 Å and 2 Cu at 3.90 and 4.11 Å", "Cu1": "1 Cu at 2.45 Å and 4 I (1 at 2.56, 1 at 2.57 and 2 at 2.76 Å) [CuI₄ tetrahedron, angles 104 to 120°]", "Cu2": "1 Cu at 2.45 Å and 4 I (1 at 2.50, 2 at 2.55 and 1 at 3.43 Å) [CuI₄, with angles of 88, 106, 119 and 120°]", "I1": "1 Cu at 2.50 Å and 5 Cs (1 at 3.70, 2 at 3.86 and 2 at 4.04 Å)", "I2": "1 Cu at 2.56 Å and 6 Cs at 3.77 to 4.25 Å", "I3": "2 Cu at 2.57 and 3.43 Å (45° apart) and 5 Cs (1 at 3.80, 2 at 3.85 and 2 at 3.93 Å)", "I4": "2 Cu at 2.55 and 2.76 Å (55° apart) and 5 Cs at 3.73 to 4.19 Å"}, "lowest_mixture_of_other_formulas": [{"formula": "CsI", "space_group": "Pm-3m", "share_of_atoms": 0.6, "formation_energy_eV_per_atom": -1.802, "structure_is_from": "the Materials Project"}, {"formula": "Cu4I5", "space_group": "I-4", "share_of_atoms": 0.36, "formation_energy_eV_per_atom": -0.215, "structure_is_from": "OQMD"}, {"formula": "Cu", "share_of_atoms": 0.04}], "energy_above_that_mixture_meV_per_atom": -4}, "measured": ["Measured at an unlisted temperature: a = 10.174 Å, b = 11.653 Å and c = 14.362 Å (Jiang et al., RSC Advances, 2023; COD 7246300). The relaxed volume is 3.0% smaller. In the measured cell, the relaxed fractional coordinates put every atom within 0.07 Å of its measured place. One Cu atom's nearest Cu in the measured crystal lies at 2.56 Å, and in the relaxed one those two lie 2.45 Å apart. Either the calculation or the measurement may be at fault, since published coordinates are often much less sure than the cell.", "The measured optical gap is 4.25 eV, as the lowest-energy peak, at 10 K, by photoluminescence excitation spectroscopy, on a single crystal, taken here to be of the form with space group Pnma (van Blaaderen et al., Chemistry of Materials, 2023).", "Measured: band gap 3.8 eV (single crystal).", "Measured: optical gap 4.1 eV (300 K, lowest peak of the photoluminescence excitation spectrum).", "Measured: volume 42.57 Å³/atom (diffraction).", "Measured: volume 42.61 Å³/atom (diffraction)."], "structure": {"cell": {"a": 10.089, "b": 11.576, "c": 14.145}, "sites": [["Cs", "4c", 0.0887, 0.25, 0.0505], ["Cs", "8d", 0.0521, 0.5107, 0.3224], ["Cu", "4c", 0.2118, 0.25, 0.4548], ["Cu", "4c", 0.2409, 0.25, 0.6268], ["I", "4c", 0.1593, 0.25, 0.7938], ["I", "4c", 0.2957, 0.25, 0.2841], ["I", "4c", 0.4615, 0.25, 0.0116], ["I", "8d", 0.1938, 0.5589, 0.0497]], "relaxed_in": "r²SCAN+rVV10", "before_relaxation": {"source": "a measured one from the Crystallography Open Database", "space_group": "Pnma", "cell": {"a": 10.174, "b": 11.653, "c": 14.362}, "sites": [["Cs", "4c", 0.0948, 0.25, 0.0506], ["Cs", "8d", 0.0524, 0.5103, 0.3217], ["Cu", "4c", 0.2125, 0.25, 0.4527], ["Cu", "4c", 0.2409, 0.25, 0.6299], ["I", "4c", 0.1574, 0.25, 0.7931], ["I", "4c", 0.3012, 0.25, 0.2837], ["I", "4c", 0.4682, 0.25, 0.0108], ["I", "8d", 0.1918, 0.5609, 0.0516]]}}, "notes_on_the_results": {"notes": ["Through its 4 I, each Cu shares a face with 1 Cu. That count leaves out Cs.", "The relaxed crystal is itself among the listed phases, one from the Materials Project, and the Materials Project or the COD lists a sample in its space group.", "No moments survive from a start with parallel spins.", "The band gap is direct, at Γ."]}, "run_times": {"relaxation_and_ground_state": ["The learned potential PET-MAD, first guess at the structure, which DFT may not use (40 atoms): 18 s on 4 vCPUs (AMD EPYC).", "Our DFT code, r²SCAN+rVV10 single point (40 atoms, 8 k-points, spin-polarised): 2.8 min on 16 vCPUs (AMD EPYC).", "Our DFT code, r²SCAN+rVV10 single point (40 atoms, 4 k-points): 37 s on 4 vCPUs (Intel Xeon).", "Our DFT code, r²SCAN+rVV10 relaxation, 2 runs (40 atoms): 31 s (24 k-points, 2 steps) and 97 s (8 k-points, 7 steps) on 16 vCPUs (AMD EPYC).", "Our DFT code, r²SCAN+rVV10 single point with band energies, 2 runs (40 atoms, 8 k-points): 27 s (bands at 5 k-points) and 55 s (bands at 42 k-points) on 16 vCPUs (AMD EPYC).", "Our DFT code, r²SCAN+rVV10+SOC single point with band energies (40 atoms, 4 k-points, bands at 9 k-points): 87 s on 16 vCPUs (AMD EPYC).", "Together these used 2.1 vCPU-hours."]}}